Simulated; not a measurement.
{"formula": "Sr3Ca3Ru4O14", "space_group": "P1", "property": "electric field gradients and quadrupole couplings", "method": {"name": "r²SCAN", "program": "dft", "known_error": "In our tests on 74 crystals, none a known magnet or with a U, 83 quadrupole couplings lay typically 10% from the measured ones, but small ones can be far off, and in four salts with nearly degenerate d orbitals Fe's Mössbauer splittings were mostly 1.6 to 3 times too large."}, "notes": ["The gradients are for atoms at rest. Vzz is the tensor's principal value of largest size. A coupling is the size of eQVzz/h, for the isotope's tabulated quadrupole moment Q (Stone, IAEA, INDC(NDS)-0833, 2021). A site's number counts its element's sites in the structure's order.", "The gradients are those of the magnetic state, whose order, uneven filling of the orbitals or slight distortion can give a site a gradient or an asymmetry that the structure's symmetry forbids. Where it makes a site's atoms differ, the largest is given. An NQR line leaves out the hyperfine field of that order, which would split it.", "The remaining notes are on the crystal's structure and ground state.", "Without a U, r²SCAN can turn an insulating oxide or halide with moments into a metal.", "r²SCAN can give a metal moments that are too large, or that the real one lacks, and can choose the wrong order."], "caution": "Some of these results are doubtful; see the notes after them.", "values": {"sites": {"Sr1": {"Vzz_1e21_V_per_m2": -5.93, "asymmetry": 0.83, "isotope": "87Sr", "quadrupole_coupling_size_MHz": 43.7, "highest_NQR_line_MHz": 6.86}, "Sr2": {"Vzz_1e21_V_per_m2": 4.11, "asymmetry": 0.86, "isotope": "87Sr", "quadrupole_coupling_size_MHz": 30.3, "highest_NQR_line_MHz": 4.73}, "Sr3": {"Vzz_1e21_V_per_m2": 4.5, "asymmetry": 0.97, "isotope": "87Sr", "quadrupole_coupling_size_MHz": 33.2, "highest_NQR_line_MHz": 5.09}, "Ca1": {"Vzz_1e21_V_per_m2": 2.57, "asymmetry": 0.88, "isotope": "43Ca", "quadrupole_coupling_size_MHz": 2.53, "highest_NQR_line_MHz": 0.498}, "Ca2": {"Vzz_1e21_V_per_m2": -2.76, "asymmetry": 0.99, "isotope": "43Ca", "quadrupole_coupling_size_MHz": 2.72, "highest_NQR_line_MHz": 0.522}, "Ca3": {"Vzz_1e21_V_per_m2": -2.97, "asymmetry": 0.81, "isotope": "43Ca", "quadrupole_coupling_size_MHz": 2.93, "highest_NQR_line_MHz": 0.583}, "Ru1": {"Vzz_1e21_V_per_m2": -1.42, "asymmetry": 0.66, "isotope": "101Ru", "quadrupole_coupling_size_MHz": 15.8, "highest_NQR_line_MHz": 4.42}, "Ru2": {"Vzz_1e21_V_per_m2": 2.32, "asymmetry": 0.27, "isotope": "101Ru", "quadrupole_coupling_size_MHz": 25.8, "highest_NQR_line_MHz": 7.62}, "Ru3": {"Vzz_1e21_V_per_m2": -1.23, "asymmetry": 0.42, "isotope": "101Ru", "quadrupole_coupling_size_MHz": 13.6, "highest_NQR_line_MHz": 3.96}, "Ru4": {"Vzz_1e21_V_per_m2": -2.6, "asymmetry": 0.53, "isotope": "101Ru", "quadrupole_coupling_size_MHz": 28.9, "highest_NQR_line_MHz": 8.26}, "O1": {"Vzz_1e21_V_per_m2": 7.47, "asymmetry": 0.09, "Vzz_axis": "towards a neighbouring Ru", "isotope": "17O", "quadrupole_coupling_size_MHz": 4.62, "highest_NQR_line_MHz": 1.38}, "O2": {"Vzz_1e21_V_per_m2": 7.25, "asymmetry": 0.16, "Vzz_axis": "towards a neighbouring Ru", "isotope": "17O", "quadrupole_coupling_size_MHz": 4.49, "highest_NQR_line_MHz": 1.34}, "O3": {"Vzz_1e21_V_per_m2": 6.09, "asymmetry": 0.15, "Vzz_axis": "towards a neighbouring Ru", "isotope": "17O", "quadrupole_coupling_size_MHz": 3.77, "highest_NQR_line_MHz": 1.13}, "O4": {"Vzz_1e21_V_per_m2": 9.6, "asymmetry": 0.11, "Vzz_axis": "towards a neighbouring Ru", "isotope": "17O", "quadrupole_coupling_size_MHz": 5.94, "highest_NQR_line_MHz": 1.78}, "O5": {"Vzz_1e21_V_per_m2": 9.76, "asymmetry": 0.08, "Vzz_axis": "towards a neighbouring Ru", "isotope": "17O", "quadrupole_coupling_size_MHz": 6.04, "highest_NQR_line_MHz": 1.81}, "O6": {"Vzz_1e21_V_per_m2": 9.76, "asymmetry": 0.05, "Vzz_axis": "towards a neighbouring Ru", "isotope": "17O", "quadrupole_coupling_size_MHz": 6.04, "highest_NQR_line_MHz": 1.81}, "O7": {"Vzz_1e21_V_per_m2": 10.1, "asymmetry": 0.01, "Vzz_axis": "towards a neighbouring Ru", "isotope": "17O", "quadrupole_coupling_size_MHz": 6.25, "highest_NQR_line_MHz": 1.87}, "O8": {"Vzz_1e21_V_per_m2": 7.31, "asymmetry": 0.08, "Vzz_axis": "towards a neighbouring Ru", "isotope": "17O", "quadrupole_coupling_size_MHz": 4.53, "highest_NQR_line_MHz": 1.36}, "O9": {"Vzz_1e21_V_per_m2": 8.19, "asymmetry": 0.04, "Vzz_axis": "towards a neighbouring Ru", "isotope": "17O", "quadrupole_coupling_size_MHz": 5.07, "highest_NQR_line_MHz": 1.52}, "O10": {"Vzz_1e21_V_per_m2": 7.09, "asymmetry": 0.12, "Vzz_axis": "towards a neighbouring Ru", "isotope": "17O", "quadrupole_coupling_size_MHz": 4.39, "highest_NQR_line_MHz": 1.31}, "O11": {"Vzz_1e21_V_per_m2": 9.6, "asymmetry": 0.07, "Vzz_axis": "at 13° to its shortest bond (to Ru)", "isotope": "17O", "quadrupole_coupling_size_MHz": 5.94, "highest_NQR_line_MHz": 1.78}, "O12": {"Vzz_1e21_V_per_m2": 9.51, "asymmetry": 0.16, "Vzz_axis": "towards a neighbouring Ru", "isotope": "17O", "quadrupole_coupling_size_MHz": 5.89, "highest_NQR_line_MHz": 1.76}, "O13": {"Vzz_1e21_V_per_m2": 9.61, "asymmetry": 0.1, "Vzz_axis": "towards a neighbouring Ru", "isotope": "17O", "quadrupole_coupling_size_MHz": 5.95, "highest_NQR_line_MHz": 1.78}, "O14": {"Vzz_1e21_V_per_m2": 10.0, "asymmetry": 0.06, "Vzz_axis": "towards a neighbouring Ru", "isotope": "17O", "quadrupole_coupling_size_MHz": 6.21, "highest_NQR_line_MHz": 1.86}}}, "structure": {"cell": {"a": 5.521, "b": 5.526, "c": 10.305, "alpha": 105.54, "beta": 90.38, "gamma": 90.04}, "sites": [["Sr", "1a", 0, 0, 0], ["Sr", "1a", 0.0518, 0.1887, 0.3772], ["Sr", "1a", 0.5481, 0.6759, 0.3743], ["Ca", "1a", 0.4828, 0.4785, 1.0012], ["Ca", "1a", 0.4829, 0.8518, 0.7499], ["Ca", "1a", 0.9825, 0.382, 0.7504], ["Ru", "1a", 0.0195, 0.5829, 0.1765], ["Ru", "1a", 0.0218, 0.7813, 0.5756], ["Ru", "1a", 0.5213, 0.0802, 0.1771], ["Ru", "1a", 0.5229, 0.2814, 0.578], ["O", "1a", 0.0119, 0.7358, 0.3776], ["O", "1a", 0.0395, 0.4454, 0.9762], ["O", "1a", 0.0439, 0.8135, 0.7671], ["O", "1a", 0.2329, 0.0899, 0.6058], ["O", "1a", 0.2433, 0.8497, 0.1605], ["O", "1a", 0.3019, 0.3734, 0.1991], ["O", "1a", 0.3147, 0.5578, 0.5507], ["O", "1a", 0.5166, 0.0371, 0.9777], ["O", "1a", 0.5226, 0.129, 0.3784], ["O", "1a", 0.5401, 0.4414, 0.7757], ["O", "1a", 0.7311, 0.0081, 0.6089], ["O", "1a", 0.7326, 0.7796, 0.1485], ["O", "1a", 0.8017, 0.3119, 0.1995], ["O", "1a", 0.8116, 0.4777, 0.5534]], "relaxed_in": "r²SCAN", "starting_structure": "a calculated one from the Materials Project"}, "ground_state": {"method": "r²SCAN", "program": "dft", "energy_above_hull_meV_per_atom": 20, "magnetic_order": "ferromagnetic", "kind_of_order_is_decided_in_this_method": false}, "notes_on_the_results": {"notes": ["By Löwdin's projections, O14's p orbital along the axis of Vzz holds 1.49 electrons, and the two across it 1.73 each on average; O5's p orbital along the axis of Vzz holds 1.49 electrons, and the two across it 1.72 each on average; O7's p orbital along the axis of Vzz holds 1.49 electrons, and the two across it 1.73 each on average. These counts move charge from anions to cations, so they compare only between sites with like neighbours, and to about 0.03 electron. In our tests such counts followed large changes of a gradient, but not always those of about 10%.", "At Sr1, Sr2, Sr3, Ca1, Ca2, Ca3, Ru1, Ru2, Ru3 and Ru4, a coarser mesh of k-points may change the gradient by up to a quarter, or by 0.04 × 10²¹ V/m² where it is small.", "Where the asymmetry is near 1, Vzz's sign and axis say little.", "The remaining notes are on the crystal's structure and ground state.", "The magnetic order is undecided, since the lowest states are too close to rank with confidence.", "The ground state leaves out spin–orbit coupling, which is strong on Ru, and can change or remove the moments, and with them the order and any gap."]}, "run_times": {"this_property": ["r²SCAN single point with electric field gradients, 2 runs (24 atoms, spin-polarised): 4.2 min (320 k-points) and 7.0 min (630 k-points) on 16 vCPUs (AMD EPYC).", "r²SCAN single point (24 atoms, 384 k-points, spin-polarised): 5.8 min on 16 vCPUs (AMD EPYC).", "Together these used 4.5 vCPU-hours."]}}